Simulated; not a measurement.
{"formula": "La2AlSi", "space_group": "P2_1/m", "property": "a calculation that gave no result", "of": {"calculation": "the spins' linear response", "settings": {"transition": "Néel", "functional": "r2SCAN"}}, "method": {"name": "the spins' linear response, for the crystal as relaxed in r²SCAN", "program": "dft"}, "notes": ["The remaining notes are on the crystal's structure and ground state.", "r²SCAN can give a metal moments that are too large, or that the real one lacks, and can choose the wrong order."], "structure": {"cell": {"a": 6.234, "b": 4.164, "c": 9.024, "beta": 108.07}, "sites": [["La", "2e", 0.2076, 0.25, 0.4256], ["La", "2e", 0.7178, 0.25, 0.9317], ["Al", "2e", 0.6532, 0.25, 0.2806], ["Si", "2e", 0.1507, 0.25, 0.7852]], "relaxed_in": "r²SCAN", "starting_structure": "a calculated one from the Alexandria database"}, "ground_state": {"method": "r²SCAN", "program": "dft", "energy_above_hull_meV_per_atom": 0, "magnetic_order": "antiferromagnetic"}, "notes_on_the_results": {"notes": ["The calculation in r²SCAN gave no ordering temperature. The response couldn't be completed, as happens where a moment dies on the finer mesh or the state is unstable, so there are no values."]}, "run_times": {"this_calculation": ["r²SCAN single point (16 atoms, 40 k-points, spin-polarised, light settings): 12 s on 16 vCPUs (AMD EPYC).", "r²SCAN single point with exchange couplings, stopped by an error (16 atoms, 192 k-points, spin-polarised): 2.7 min on 16 vCPUs (AMD EPYC).", "Together these used 46 vCPU-minutes."]}}